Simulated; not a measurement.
{"formula": "Sr2Zn5In", "space_group": "Cmcm", "property": "relaxed structure and formation energy", "method": {"name": "r²SCAN", "program": "dft", "known_error": "On alloys and other crystals with few anions or none in our tests, it missed measured formation enthalpies by 0.05 eV per atom and volumes by 1.5% on average. Its competing phases and elements may have used any of our builds. Put on one zero, their energies agreed within 0.13 meV per atom in nine of ten, but about one magnetic run in fifty ended in another state."}, "notes": ["A learned potential took the relaxation's first steps, and DFT finished it. No distortion of lower symmetry was looked for, except any that an order of spins or orbitals brings, so the crystal may be unstable against one.", "The hull is built from a list of measured and predicted phases of these elements, in the same method. Most of those were relaxed by a learned potential and then loosely by DFT, which in a few left the potential's cell as it was.", "The states at the Fermi level are averaged over about 0.1 eV.", "A label such as Sr1 counts that element's sites, in the structure's order.", "The formation energy is relative to fcc Sr (ferromagnetic in r²SCAN, unlike the real metal; the moments lower that metal by about 8 meV per Sr atom), hcp Zn and tetragonal In.", "Our list of phases has no other structure of this formula, so none was compared."], "values": {"formation_energy_eV_per_atom": -0.28, "energy_above_hull_meV_per_atom": 56, "cohesive_energy_eV_per_atom": 1.95, "band_gap_eV": 0.0, "states_at_fermi_level_per_eV_per_atom": 0.54, "unenhanced_sommerfeld_coefficient_mJ_per_K2_per_mol_of_atoms": 1.27, "density_g_per_cm3": 5.66, "volume_Å3_per_atom": 22.61, "magnetic_order": "none", "dimensions_of_bonding": 3, "is_polar": false, "nearest_neighbours_Å": {"Zn–Zn": 2.57, "Zn–In": 2.78, "Sr–Zn": 3.23}, "neighbours": {"Sr1": "10 Zn (2 at 3.26, 4 at 3.50 and 4 at 3.70 Å) and 4 In at 3.42 Å", "Sr2": "13 Zn at 3.23 to 3.42 Å and 2 In at 3.37 Å", "Zn1": "6 Zn (2 at 2.59 and 4 at 2.94 Å), 1 In at 2.78 Å and 5 Sr (1 at 3.23 and 4 at 3.70 Å)", "Zn2": "6 Zn (3 at 2.57 to 2.60 and 3 at 2.91 to 2.94 Å) and 4 Sr (2 at 3.23, 1 at 3.26 and 1 at 3.42 Å)", "Zn3": "4 Zn (2 at 2.57, 1 at 2.59 and 1 at 2.91 Å), 1 In at 2.78 Å and 5 Sr (2 at 3.32, 1 at 3.36 and 2 at 3.50 Å)", "In": "3 Zn at 2.78 Å and 6 Sr (2 at 3.37 and 4 at 3.42 Å)"}, "lowest_mixture_of_other_formulas": [{"formula": "SrZn5", "space_group": "Pnma", "share_of_atoms": 0.75, "formation_energy_eV_per_atom": -0.26, "structure_is_from": "the Materials Project"}, {"formula": "SrIn", "space_group": "Fdd2", "share_of_atoms": 0.25, "formation_energy_eV_per_atom": -0.564, "structure_is_from": "the Materials Project"}], "energy_above_that_mixture_meV_per_atom": 56}, "structure": {"cell": {"a": 4.541, "b": 16.991, "c": 9.377}, "sites": [["Sr", "4a", 0, 0, 0], ["Sr", "4c", 0, 0.2071, 0.25], ["Zn", "4c", 0, 0.397, 0.25], ["Zn", "8f", 0, 0.1818, 0.6113], ["Zn", "8f", 0, 0.3437, 0.5091], ["In", "4c", 0, 0.5609, 0.25]], "relaxed_in": "r²SCAN", "before_relaxation": {"source": "a calculated one from the Alexandria database", "space_group": "Cmcm", "cell": {"a": 4.615, "b": 17.165, "c": 9.427}, "sites": [["Sr", "4a", 0, 0, 0], ["Sr", "4c", 0, 0.2059, 0.25], ["Zn", "4c", 0, 0.3974, 0.25], ["Zn", "8f", 0, 0.1841, 0.6103], ["Zn", "8f", 0, 0.3444, 0.5106], ["In", "4c", 0, 0.5594, 0.25]]}}, "notes_on_the_results": {"notes": ["No lower state came from starting with parallel spins."]}, "run_times": {"relaxation_and_ground_state": ["The learned potential PET-MAD, first guess at the structure, which DFT may not use (16 atoms): 9 s on 4 vCPUs (AMD EPYC).", "r²SCAN single point, 2 runs (16 atoms): 17 s (120 k-points, light settings) and 28 s (45 k-points, spin-polarised) on 4 vCPUs (AMD EPYC).", "r²SCAN single point, 3 runs (16 atoms): from 13 s (270 k-points) to 14 s (120 k-points, spin-polarised, light settings) on 16 vCPUs (AMD EPYC), summing to 41 s.", "r²SCAN relaxation (16 atoms, 120 k-points, 5 steps): 13 s on 16 vCPUs (AMD EPYC).", "r²SCAN single point with band energies (16 atoms, 144 k-points, bands at 142 k-points): 20 s on 16 vCPUs (AMD EPYC).", "Together these used 23 vCPU-minutes."]}}